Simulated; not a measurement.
{"formula": "Ac2MnN4", "space_group": "P2_1/m", "property": "band gap", "method": {"name": "HSE06, without phonons or spin–orbit coupling", "program": "dft", "known_error": "In our tests on 44 magnetic insulators of 3d metals, HSE06 missed the measured gap, mostly an edge of absorption, by 0.7 eV on average, and was usually too wide."}, "notes": ["The least direct gap is taken within one spin.", "HSE06's band edges were sought on its k-mesh, at points where the ground state's bands lie at or near their edges, and where its own levels pointed to a narrower gap. So a place that symmetry doesn't fix is usually taken from those bands, and is only rough.", "HSE06 can hold up moments and open a false gap in a compound that is really a metal, as many with one d electron or a mixed valence are.", "HSE06 with spin–orbit coupling isn't set up here for magnets.", "Spin–orbit coupling, which is left out, may change this gap.", "Coordinates of k are in the reciprocal axes of the conventional cell.", "The remaining notes are on the crystal's structure and ground state.", "r²SCAN can give a metal moments that are too large, or that the real one lacks, and can choose the wrong order."], "caution": "Some of these results are doubtful; see the notes after them.", "structure": {"cell": {"a": 5.8, "b": 5.55, "c": 7.616, "beta": 107.26}, "sites": [["Mn", "2e", 0.2185, 0.25, 0.283], ["Ac", "2e", 0.7227, 0.25, 0.9469], ["Ac", "2e", 0.7828, 0.25, 0.4705], ["N", "2e", 0.3521, 0.25, 0.5166], ["N", "2e", 0.4301, 0.25, 0.1624], ["N", "4f", 0.0318, 0.0069, 0.2262]], "relaxed_in": "r²SCAN", "starting_structure": "a calculated one from the Alexandria database"}, "values": {"band_gap_eV": 1.12, "gap_type": "indirect", "valence_top_at": "zone-boundary point k = (0.5, 0, −0.5)", "conduction_bottom_at": "near k = (0.33, 0, −0.22)", "least_direct_gap_eV": 1.17, "least_direct_gap_at": "near k = (0.33, 0, −0.22)", "band_gap_with_spin_orbit_eV": null, "sizes_of_the_largest_moments_within_atomic_spheres_μB": {"Mn": 0.88}}, "ground_state": {"method": "r²SCAN", "program": "dft", "energy_above_hull_meV_per_atom": 78, "band_gap_eV": 0.0, "band_gap_with_spin_orbit_eV": 0.0, "magnetic_order": "ferromagnetic"}, "notes_on_the_results": {"notes": ["At their nearest, the two edges' k-points lie 0.26 Å⁻¹ apart.", "Both edges belong to the majority spin.", "HSE06's state is the lower of two that were found with the d or f orbitals filled differently, by 1 meV per atom.", "The structure was relaxed as a metal's, since r²SCAN leaves it no gap.", "The remaining notes are on the crystal's structure and ground state.", "The crystal lies 78 meV per atom above another structure of this formula, one built by analogy with a form of Ac₂FeN₄, in space group Pnma."]}, "run_times": {"this_property": ["HSE06 single point with band energies, 3 runs (14 atoms, 54 k-points, spin-polarised): from 42 s (bands at 20 k-points) to 4.3 min (bands at 14 k-points) on 32 vCPUs, summing to 7.3 min.", "PBEsol+U single point, 4 runs (14 atoms, 12 k-points, spin-polarised): 12 to 20 s each on 4 vCPUs (AMD EPYC), summing to 61 s.", "PBEsol+U search for the lowest filling of the orbitals (14 atoms, 12 k-points, spin-polarised, light settings): 2.2 min on 4 vCPUs (AMD EPYC).", "Together these used 4.1 vCPU-hours."]}}